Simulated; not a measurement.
{"fragment": "NiCp(NO)", "formula": "NiC5H5NO", "covered_by": "I*, 5 in the cell, or 4.8 a nm²", "abbreviations": {"Cp": "cyclopentadienyl, C5H5"}, "face": "δ-Ni₂Si(100)", "about": "Part of a network of reactions for the thermal atomic layer deposition of Ni2Si on itself. The slab was cut from the crystal at rev-vdW-DF2's lattice (a = 5.016, b = 3.715, c = 7.040 Å), and is 6.9 Å thick, with its lowest 44% of atoms held and Ni outermost. In rev-vdW-DF2 it had the lowest surface energy, by only 1 to 3%, of 57 endings of 9 low-index faces that aren't polar, each in its smallest cell, at chemical potentials midway between those of the film's equilibria with its two neighbouring solids. In rev-vdW-DF2's tests of this slab with Cl, CO and an adatom, a finer k-mesh than the energies' moved an energy of adsorption by up to 0.007 eV (0.5%), a wider cell (where the site was the same) by 0.009 eV (0.7%), and more held layers by 0.07 eV (5.0%), where the percentages are of those energies' mean size. The film is taken to be this form of the crystal, though it may grow in another, or be amorphous.", "method": "Plane-wave PAW DFT in our DFT code. rev-vdW-DF2 made the structures and vibrations, from starts that learned potentials proposed, and r²SCAN+rVV10, optB88-vdW and RPBE are single points on those structures. optB88-vdW is close kin to rev-vdW-DF2, so their agreement shows little. RPBE has no dispersion, so it binds large fragments too weakly, to the slab and to each other. A star marks what is adsorbed. Energies are electronic, with no zero-point energy unless they say so. PET-MAD ran with D3 dispersion. The slab is Ni48Si24, with its lowest 32 atoms held, in a cell of 1.05 nm² by 25 Å, with a dipole correction. Its k-mesh is 2×2 shifted for structures and 3×3 for energies, which are extrapolated from a Gaussian smearing of 0.2 eV. Each energy had a search for lower electronic states. rev-vdW-DF2's also tested for a magnet, and the other methods have spin only where it found one. In a bond or a structure the slab's atoms are marked (s) and the layer's (l), and z is from the slab's highest atom under the layer alone. Atoms count as bonded within 1.22 times the sum of their covalent radii plus 0.1 Å, and hollows of different stacking aren't told apart. Wavenumbers are with the slab held still, so by the reduced mass the stretch of a bond to one of its atoms is too low, by up to about half where that atom is much the lighter. The layer is held still too, so the stretch of a heavy atom's bond to one of its light atoms can be several times too low. The layer's copies are spectators, and whatever the equation names is added to them. Every structure has that same count, which stay whole on the slab but are arranged anew, and its energy is taken against the layer alone, as its own search arranged it, which needn't be the lowest way. What is added can squeeze the spectators into the rest of a small cell, which can cost more than on a wide face at this coverage. Only a metal atom that is added, bare or in a complex, may bond to spectators, and not if one of its ligands is their like. Any other bond to one counts as another species, and so as another step. Whether such a layer would form, or last at a process's temperature, isn't tested here.", "the_layer_alone_in_rev-vdW-DF2": {"copies_by_their_bonds": {"I to 2 Ni": 3, "I to 1 Ni and 1 Si": 2}}, "known_errors": ["Against 9 binding energies of H, O and small molecules on Ru, Rh and Ir, derived from measurements, the mean absolute error was 0.33 eV (29% of the mean size) in rev-vdW-DF2, 0.49 (43%) in r²SCAN+rVV10, 0.33 (29%) in optB88-vdW and 0.29 (25%) in RPBE. In rev-vdW-DF2, all of them were too strong. RPBE's error is mostly that of NH₃ and two alkanes, which it binds too weakly or not at all. In rev-vdW-DF2, 7 differences between them of over 0.2 eV (0.61 on average) were 25% off, and 100% had the right sign. So rev-vdW-DF2 missed our pass mark (0.2 eV and 25%, with differences under 50% off and 85% right in sign). Trends between faces are barely tested. No measured case had a halogen, a precursor or a large ligand, or was on Mo or a compound.", "In all 26 whole reactions that were checked against tabulated enthalpies (of metal halides, carbonyls and RuO₄), all four methods put the way from the gaseous precursor to the film too far uphill, by a mean 1.6 to 1.9 eV a molecule (47% to 57% of the mean size). Their spread doesn't show this error, and how it's shared among the steps is unknown.", "That check is of clean faces. Among spectators only two values were checked, water's binding among O on Ru and CO's barrier to burning among O on Rh (with 0.44 of a layer, against the measured 0.5), and the mean absolute error was 0.18 eV (20% of the mean size) in rev-vdW-DF2, 0.33 (37%) in r²SCAN+rVV10, 0.18 (21%) in optB88-vdW and 0.27 (30%) in RPBE. These are too few for a pass.", "A lower arrangement may exist. A fragment that is no step's reactant has seldom had such a start.", "Of 161 random states and tops on covered faces, a search twice as long from another seed found one lower by over 0.1 eV for 29 (18%), by 1.12 eV at most, and only a higher one for 25. It found one for 1 of the 2 that had none.", "In 14 random cases with no spin in the narrower cells, VASP's r²SCAN+rVV10 gave the saddles' heights over their two ends within 0.008 eV of this program's on average (1.0% of their mean size), and 0.04 eV at worst."], "search": "The learned potential PET-MAD relaxed 56 starts, and then 32 changes to the lowest. The starts brought the free molecule down onto the layer or into a hole in it, or took its poses from the clean face, so a lower form may lie behind a barrier. Some were set aside, as two spectators came within bonding distance (1 start). Another learned potential relaxed the lowest again. DFT relaxed 6 of the proposed structures.", "reaction": "NiCp(NO)(g) → NiCp(NO)*", "its_energy_eV": {"covered": {"rev-vdW-DF2": -1.42, "r²SCAN+rVV10": -1.79, "optB88-vdW": -1.5, "RPBE": 0.7, "range": "2.49 eV, 184% of their mean size (0.37 eV without RPBE)", "signs": "differ, but only by RPBE's"}, "clean": {"rev-vdW-DF2": -2.93, "r²SCAN+rVV10": -3.27, "optB88-vdW": -2.87, "RPBE": -1.34}}, "rise_from_the_clean_face_eV": {"rev-vdW-DF2": 1.51, "r²SCAN+rVV10": 1.48, "optB88-vdW": 1.37, "RPBE": 2.04, "range": "0.67 eV, 42% of their mean size (0.14 eV without RPBE)", "signs": "agree"}, "entrance": "PET-MAD pressed the molecule through the layer onto the slab and lifted it off in several ways, and DFT relaxed only the highest point of the lowest one or two, with the height of its centre held and springs that keep its bonds from stretching far, which can raise it. A point whose layer then moved by over 0.8 Å is passed over, so the easiest way in may be lower. It lay 3.9 Å from the slab, and at -0.22 eV against the free molecule in rev-vdW-DF2. So no clear barrier over the gas was seen, but the potential may hide one further in.", "in_rev-vdW-DF2": {"bonded": "Ni to 2 Ni and 1 Si; C to 1 Ni (×2); N to 1 Ni", "bonded_on_the_clean_face": "Ni to 3 Ni and 2 Si; C to 1 Ni (×4); N to 1 Ni", "bonds_to_the_slab_Å": {"Ni1–Ni(s)": [2.36, 2.44], "Ni1–Si(s)": [2.46], "C4–Ni(s)": [2.1], "C6–Ni(s)": [2.1], "N12–Ni(s)": [1.78]}, "own_bonds_Å": {"Ni1–C2": 2.18, "C2–C4": 1.45, "C4–C6": 1.44, "Ni1–C8": 2.23, "C6–C8": 1.45, "Ni1–C10": 1.99, "C2–C10": 1.43, "C8–C10": 1.42, "Ni1–N12": 1.8, "N12–O13": 1.19}, "bader_charge_e": -0.13, "bader_charges_e": {"Ni1": 0.43, "C2": -0.09, "C4": -0.12, "C6": -0.12, "C8": -0.09, "C10": -0.1, "N12": -0.02, "O13": -0.4}, "work_function_eV": {"the_layer_alone": 5.03, "with_it": 4.87}, "wavenumbers_cm-1": "63 87 103 111 117 154 171 211 246 293 360 382 453 558 572 595 760 773 787 795 813 844 902 972 978 1026 1035 1075 1228 1296 1303 1367 1395 1609 3091 3098 3120 3130 3138", "to_the_nearest_spectators_Å": ["H5–I(l) 2.96", "H9–I(l) 3.13", "N12–I(l) 3.43"], "structure_Å": "Ni1 0.00 0.00 1.35; C2 1.70 -0.13 2.71; H3 2.23 0.80 2.93; C4 2.28 -1.26 2.02; H5 3.35 -1.40 1.90; C6 1.28 -2.30 1.98; H7 1.48 -3.36 1.84; C8 0.11 -1.79 2.68; H9 -0.80 -2.36 2.86; C10 0.42 -0.51 3.23; H11 -0.19 0.05 3.93; N12 -1.31 1.18 1.72; O13 -1.84 1.63 2.69; Si(s) 0.93 0.78 -0.79; Ni(s) -1.35 1.34 -0.06; Ni(s) 1.50 -1.44 0.07; I(l) 4.38 -4.13 2.44; I(l) -1.99 -5.08 1.89; I(l) -3.68 -1.31 1.65"}, "notes": ["NiCp(NO)* is bound differently on the clean face (Ni to 3 Ni and 2 Si; C to 1 Ni (×4); N to 1 Ni), so the two faces' values are of unlike states."], "doubts": ["Some of these results are doubtful; see the notes after them."], "notes_on_the_results": {"doubts": ["NiCp(NO)* on the clean face has a ring that lies on the slab, and holds its Ni by only one carbon, so it's well on the way to splitting."]}, "run_times": ["a search for a fragment's layers with the learned potential PET-MAD (82 atoms): 1,012 s on 16 vCPUs (AMD EPYC).", "anneals by molecular dynamics, and relaxations with a learned potential, and not DFT (77 atoms): 121 s on one shared H100.", "relaxations with a learned potential, and not DFT, 2 runs (77 to 90 atoms): 2 s each on one shared H100.", "rev-vdW-DF2 relaxation of a slab in our DFT code, 11 runs (77 to 90 atoms): 70 to 1,296 s each on 16 vCPUs (AMD EPYC, Intel Xeon).", "rev-vdW-DF2 single point on a slab in our DFT code, with a search for lower electronic states, 7 runs (77 to 90 atoms): 26 to 676 s each on 16 vCPUs (AMD EPYC, Intel Xeon).", "a search for a fragment's poses with the learned potential PET-MAD (85 atoms): 647 s on 16 vCPUs (AMD EPYC).", "a search for a fragment's poses among spectators with the learned potential PET-MAD (90 atoms): 1,092 s on 16 vCPUs (Intel Xeon).", "r²SCAN+rVV10 single point on a slab in our DFT code, with a search for lower electronic states, 4 runs (77 to 90 atoms): 138 to 502 s each on 16 vCPUs (AMD EPYC, Intel Xeon).", "optB88-vdW single point on a slab in our DFT code, with a search for lower electronic states, 4 runs (77 to 90 atoms): 50 to 112 s each on 16 vCPUs (AMD EPYC, Intel Xeon).", "RPBE single point on a slab in our DFT code, with a search for lower electronic states, 4 runs (77 to 90 atoms): 61 to 92 s each on 16 vCPUs (Intel Xeon).", "rev-vdW-DF2 force constants of an adsorbate by finite differences in our DFT code, 3 runs (90 atoms): 437 to 938 s each on 16 vCPUs (AMD EPYC, Intel Xeon).", "rev-vdW-DF2 relaxation with a molecule's height held in our DFT code, with the learned potential PET-MAD choosing the steps, 2 runs (90 atoms): 328 to 553 s each on 16 vCPUs (AMD EPYC, Intel Xeon)."]}